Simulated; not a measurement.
{"subject": "Diffusion of one Co adatom on Ge(100)-(2×1), with one H on each dimer atom", "series": ["Adatoms on Ge(100)-(2×1), with one H on each dimer atom, in which the adatom changes"], "substrate": "The cell has Ge₅₆H₂₄ and one adatom, in 11.31 × 11.31 Å at 90°, and is 26.2 Å high. The slab was cut from the bulk crystal, with 7 atomic layers and an H-capped back. The lowest 2 layers and their H are held. Its lattice constants are r²SCAN+rVV10's. The clean slab was relaxed in each semilocal method, also from one random shake, which found nothing lower by over 0.02 eV.", "method": {"r²SCAN+rVV10": "Plane-wave PAW in the DFT code, with a cutoff of 510 eV (the middle of a smooth one), 2 × 2 k-points shifted off Γ, Gaussian smearing of 0.01 eV extrapolated to zero, and a dipole correction. Spin is collinear, with a free moment. Each site and saddle is converged to 0.03 eV/Å on DFT's own forces, and each saddle's DFT curvature along its path is negative or nearly zero, unless a doubt says otherwise. Forces had an SCF tolerance of 1e-6 eV an atom, which is looser than the default. Each energy had the default, and the program's search for lower electronic states.", "rev-vdW-DF2": "Converged in the same way in the same cell, with a cutoff of 510 eV. Its points began at r²SCAN+rVV10's, and it had no search of its own for other sites or paths.", "PBEsol": "Converged in the same way in the same cell, with a cutoff of 510 eV. Its points began at r²SCAN+rVV10's, and it had no search of its own for other sites or paths.", "HSE06+D3(BJ)": "Single points on r²SCAN+rVV10's structures, at 510 eV, with the search for lower electronic states. D3 has its published weights, under which its coefficients can jump along a path, so the barriers are HSE06's without it. Only each route's highest saddle was repeated.", "search": "The learned potential PET-OMat-S v1.0.0, corrected to this case's 712 r²SCAN+rVV10 points, proposed the structures. From 16 unlike places it found 37 sites and traced 129 paths between sites. Exchange with the surface's atoms isn't covered. Every energy here is DFT's, but which sites a saddle joins, and the stability of each point in other directions, rest on that corrected potential. Two uncorrected potentials also relaxed starts on and between the surface's caps. DFT tried 4 proposals of theirs, which gave a site under the lowest until then. Its last rounds also let routes stop at minima beneath the surface that lie above the lowest site, and those then count among its sites.", "left_out": "The energies have no zero-point or thermal part, and no spin–orbit coupling. The cell is neutral, and the surface has no defects but those named."}, "known_errors": ["Against 87 measured barriers on flat faces, mostly of metals, r²SCAN+rVV10's median error is 26% (0.08 eV), more often too high than too low, which misses our mark of 20%. Between cases that share an adatom or a substrate and differ by over 0.1 eV, it has the right order in 169 of 186 pairs, with a mean error of 47% of the mean difference. The measurements have errors too, and those of different laboratories sometimes differ severalfold. Only 9 of them aren't on metals (Ge(001), Si(001), TiO2(110), graphene), and there the median error is 31% (0.09 eV), or 26% in PBEsol.", "Against 26 measured adsorption energies of metal atoms, nearly all on metals, r²SCAN+rVV10's median error is 26% (0.53 eV; always guessing the measured median gives 15%), and it binds too strongly in 21. That misses our mark of 10%.", "A harder search from other starts, begun on another potential, was made for 19 random cases of this sort (4 slower ones, on the less symmetric faces above all, had not ended, and may do worse). It changed 1 of 18 barriers by over 0.03 eV (+0.12 eV), and 3 more had a value in only one of the searches. Rearranged structures are only met by chance, and it met one over 0.1 eV below the usual search's lowest in 4 of those cases. In one its lowest site was 0.1 eV (3%) lower.", "Thicker or wider slabs of this sort weren't tried with an adatom."], "meanings": "An adsorption energy is from the clean slab and the free atom, and is negative where the atom binds. A barrier for hopping is the highest saddle on the lowest route that was found from the adatom's lowest site to a copy of it, less that site's energy. A structure counts as rearranged, and not as a site, if an atom of the slab has left its place, or if the adatom lies over 2 Å below where it would touch the slab from above (by covalent radii). Hydrogen isn't counted in that height, and at a site the hydrogens may have turned, and one may have left its atom, by up to 4.2 Å.", "doubts": ["Some of these results are doubtful; see the notes after them."], "energies_eV": {"barrier for hopping, in the easiest direction": {"r²SCAN+rVV10": 0.251, "HSE06": 0.265}, "barrier for hopping, in any other direction": {"r²SCAN+rVV10": 0.656}, "adsorption energy": {"r²SCAN+rVV10": -2.515, "rev-vdW-DF2": -3.098, "HSE06+D3(BJ)": -1.444}, "adsorption energy in a structure with a surface bond to H opened": {"r²SCAN+rVV10": -1.566}, "adsorption energy in the rearranged structure": {"r²SCAN+rVV10": -2.688}}, "not_found": ["PBEsol lacks a value where it didn't converge on such a point near the leading method's.", "rev-vdW-DF2 lacks a value where it didn't converge on such a point near the leading method's.", "PBEsol lacks a value where a point relaxed away to another place.", "The barrier for hopping in any other direction isn't given in HSE06, as it repeated only a saddle of higher spin, and the route's others are probably far higher there.", "The barrier for hopping in the easiest direction isn't given in rev-vdW-DF2, as another site is lower there, from which no route was traced."], "agreement_between_methods": ["The barrier for hopping spans 0.014 eV among these 2 methods, or 5% of their mean size.", "The adsorption energy spans 1.654 eV among these 3 methods, or 70% of their mean size.", "They agree on the sign of each energy that more than one of them gives."], "routes_in_r²SCAN+rVV10": {"barrier for hopping, in the easiest direction": "The route runs along the dimer rows. On the corrected potential the route has 5 moves, of 1.0, 1.2, 0.6, 1.2 and 1.0 Å, and advances by (2.8, 2.8) Å. It stops at a minimum beneath the surface. ", "barrier for hopping, in any other direction": "The route runs across the dimer rows. On the corrected potential the route has 13 moves, of 0.2, 1.0, 1.6, 0.5, 2.7, 1.1, 0.2, 1.1, 2.7, 0.5, 1.6, 1.0 and 0.2 Å, and advances by (-5.7, 5.7) Å. It stops at a minimum beneath the surface. A move of under 0.3 Å is the surface's own rearrangement, such as a dimer's flip."}, "sites_and_saddles_in_r²SCAN+rVV10": {"lowest site": {"nearest_neighbours_A": "2 Ge at 2.31, 2 Ge at 2.42, 2 Ge at 2.43, 1 Ge at 2.50", "height_over_the_clean_slab's_outermost_atom_A": -1.72, "most_displaced_atom_of_the_slab": "Ge, by 0.20 Å", "adatom's_Bader_charge_e": -0.01, "adatom's_Hirshfeld_moment_muB": 1.06, "cell's_moment_muB": 1.0, "highest_filled_and_lowest_empty_level_at_the_sampled_k_points_from_the_vacuum_eV": {"r²SCAN+rVV10": [-4.23, -3.69], "HSE06+D3(BJ)": [-4.37, -3.45]}, "atoms_around_the_adatom_A": "Co 0.00 0.00 0.00; Ge 1.47 -1.47 -1.01; Ge -1.47 1.47 -1.01; Ge -0.45 -2.36 0.34; Ge -2.36 -0.45 0.34; Ge 0.46 2.36 0.34; Ge 2.36 0.46 0.34; Ge 0.00 0.00 -2.50; H -0.08 -2.83 1.76; H 2.83 0.08 1.76; H -2.83 -0.07 1.76; H 0.08 2.83 1.76"}, "saddle of the hop in the easiest direction": {"energy_over_the_lowest_site_eV": 0.251, "place": "beneath the surface", "nearest_neighbours_A": "1 Ge at 2.23, 2 Ge at 2.27, 2 Ge at 2.42", "height_over_the_clean_slab's_outermost_atom_A": -2.62, "most_displaced_atom_of_the_slab": "Ge, by 0.46 Å", "adatom's_Bader_charge_e": -0.03, "adatom's_Hirshfeld_moment_muB": 1.06, "cell's_moment_muB": 1.0, "highest_filled_and_lowest_empty_level_at_the_sampled_k_points_from_the_vacuum_eV": {"r²SCAN+rVV10": [-4.56, -3.61], "HSE06+D3(BJ)": [-4.91, -3.3]}, "adatom's_rough_share_of_the_motion_along_the_path": 0.82, "atoms_around_the_adatom_A": "Co 0.00 0.00 0.00; Ge 1.03 1.03 -1.69; Ge 0.65 -1.71 1.33; Ge -1.71 0.65 1.33; Ge 2.37 -0.50 0.04; Ge -0.50 2.37 0.04; Ge -1.83 -1.83 -1.51; Ge -0.45 -0.45 -2.97; Ge -0.54 -3.33 -0.03; Ge -3.33 -0.54 -0.03; H -1.93 0.79 2.84; H 0.79 -1.93 2.84; Ge 3.24 1.47 1.19; Ge 1.47 3.24 1.19"}, "saddle of the hop in another direction": {"energy_over_the_lowest_site_eV": 0.656, "place": "beneath the surface", "nearest_neighbours_A": "1 H at 2.27, 2 Ge at 2.56, 1 Ge at 2.59, 2 Ge at 2.78, 1 Ge at 2.95, 2 Ge at 3.06", "height_over_the_clean_slab's_outermost_atom_A": -2.52, "most_displaced_atom_of_the_slab": "H, by 1.15 Å, with its neighbours 1 Ge at 1.61 Å", "adatom's_Bader_charge_e": 0.34, "adatom's_Hirshfeld_moment_muB": 2.0, "cell's_moment_muB": 3.0, "highest_filled_and_lowest_empty_level_at_the_sampled_k_points_from_the_vacuum_eV": {"r²SCAN+rVV10": [-4.0, -3.71], "HSE06+D3(BJ)": [-3.94, -3.5]}, "adatom's_rough_share_of_the_motion_along_the_path": 0.25, "atoms_around_the_adatom_A": "Co 0.00 0.00 0.00; H 0.68 -0.68 2.05; Ge -1.59 -1.31 -1.51; Ge 1.31 1.59 -1.51; Ge 1.63 -1.63 1.17; Ge -0.07 -2.77 -0.21; Ge 2.77 0.07 -0.21; Ge -0.14 0.14 -2.94; Ge -3.05 0.20 -0.15; Ge -0.20 3.05 -0.15; Ge -2.06 2.06 1.11; H -1.70 1.70 2.55"}, "other site 1": {"energy_over_the_lowest_site_eV": 0.018, "nearest_neighbours_A": "1 H at 1.46, 1 Ge at 2.26, 1 Ge at 2.27, 1 Ge at 2.36, 1 Ge at 2.42, 1 Ge at 2.44, 1 Ge at 2.47", "height_over_the_clean_slab's_outermost_atom_A": -1.76, "most_displaced_atom_of_the_slab": "H, by 2.81 Å, with its neighbours 1 Co at 1.46 Å", "adatom's_Bader_charge_e": 0.01, "adatom's_Hirshfeld_moment_muB": 0.66, "cell's_moment_muB": 1.0, "highest_filled_and_lowest_empty_level_at_the_sampled_k_points_from_the_vacuum_eV": {"r²SCAN+rVV10": [-4.78, -4.22]}, "atoms_around_the_adatom_A": "Co 0.00 0.00 0.00; H 0.09 -0.06 1.46; Ge 1.42 -1.44 -1.00; Ge -1.62 1.33 -0.87; Ge -0.67 -2.21 0.48; Ge 0.48 2.33 0.40; Ge 2.35 0.55 0.38; Ge -0.06 0.02 -2.47; Ge -2.55 -0.35 0.87; H -0.16 -2.78 1.82; H 2.80 0.16 1.79; H 0.21 2.78 1.84"}, "other site 2": {"energy_over_the_lowest_site_eV": 0.055, "nearest_neighbours_A": "2 H at 1.71, 2 Ge at 2.57, 1 Ge at 2.82, 3 Ge at 2.83", "height_over_the_clean_slab's_outermost_atom_A": -1.81, "most_displaced_atom_of_the_slab": "Ge, by 1.27 Å, with its neighbours 1 H at 1.67, 2 Ge at 2.55, 1 Co at 2.57 Å", "adatom's_Bader_charge_e": 0.56, "adatom's_Hirshfeld_moment_muB": 2.2, "cell's_moment_muB": 3.0, "highest_filled_and_lowest_empty_level_at_the_sampled_k_points_from_the_vacuum_eV": {"r²SCAN+rVV10": [-5.0, -4.48]}, "atoms_around_the_adatom_A": "Co 0.00 0.00 0.00; H -0.67 0.67 1.42; H 0.67 -0.67 1.42; Ge 1.75 -1.74 0.72; Ge -1.74 1.75 0.72; Ge -0.03 -2.70 -0.84; Ge -2.70 -0.03 -0.84; Ge 2.70 0.03 -0.84; Ge 0.03 2.70 -0.84; Ge -1.39 -1.38 -2.41; Ge 1.39 1.39 -2.41; Ge 0.00 0.00 -3.83; Ge -1.93 -3.69 0.36; Ge -3.70 -1.93 0.36; Ge 3.70 1.93 0.36; Ge 1.93 3.70 0.37"}, "other site 3, beneath the surface": {"energy_over_the_lowest_site_eV": 0.069, "place": "beneath the surface", "nearest_neighbours_A": "1 Ge at 2.27, 2 Ge at 2.28, 1 Ge at 2.47, 1 Ge at 2.52, 1 Ge at 2.60", "height_over_the_clean_slab's_outermost_atom_A": -3.03, "most_displaced_atom_of_the_slab": "Ge, by 0.46 Å", "adatom's_Bader_charge_e": -0.02, "adatom's_Hirshfeld_moment_muB": 0.98, "cell's_moment_muB": 1.0, "highest_filled_and_lowest_empty_level_at_the_sampled_k_points_from_the_vacuum_eV": {"r²SCAN+rVV10": [-4.22, -3.5]}, "atoms_around_the_adatom_A": "Co 0.00 0.00 0.00; Ge -1.13 -1.50 -1.27; Ge -0.80 1.22 1.75; Ge 1.40 -0.86 1.58; Ge -2.44 0.02 0.41; Ge 1.81 1.35 -1.11; Ge 0.36 -0.02 -2.57; Ge 0.35 -2.72 0.36; Ge 0.44 2.82 0.39; Ge 3.29 0.08 0.40; H -0.65 1.15 3.27; H 1.47 -1.08 3.10; Ge -3.32 -1.93 1.61"}, "rearranged structure": {"energy_over_the_lowest_site_eV": -0.172, "nearest_neighbours_A": "2 H at 1.56, 2 Ge at 2.30, 1 Ge at 2.44", "height_over_the_clean_slab's_outermost_atom_A": -0.37, "most_displaced_atom_of_the_slab": "H, by 2.70 Å, with its neighbours 1 H at 0.91, 1 Co at 1.56 Å", "adatom's_Bader_charge_e": 0.3, "adatom's_Hirshfeld_moment_muB": 1.27, "cell's_moment_muB": 1.0, "highest_filled_and_lowest_empty_level_at_the_sampled_k_points_from_the_vacuum_eV": {"r²SCAN+rVV10": [-4.67, -3.94]}, "atoms_around_the_adatom_A": "Co 0.00 0.00 0.00; H 0.25 0.39 1.49; H -0.40 -0.25 1.49; Ge -1.04 -1.80 -0.99; Ge 1.80 1.04 -0.98; Ge -0.04 0.04 -2.44; Ge 3.59 -0.75 -1.07; Ge 0.75 -3.59 -1.07; H 1.14 -4.00 0.36; H 4.00 -1.14 0.36"}, "structure with a surface bond to H opened": {"found": "Apart from the search, by a relaxation that began with the atom inside such a bond. Here one Ge–H bond has gone from 1.54 to 3.69 Å, with that H 1.55 Å from the adatom.", "nearest_neighbours_A": "1 H at 1.55, 1 Ge at 2.38", "height_over_the_clean_slab's_outermost_atom_A": 0.72, "most_displaced_atom_of_the_slab": "H, by 2.30 Å, with its neighbours 1 Co at 1.55 Å", "adatom's_Hirshfeld_moment_muB": 2.68, "atoms_around_the_adatom_A": "Co 0.00 0.00 0.00; H 0.47 0.74 1.28; Ge 0.89 -0.75 -2.08; H -2.58 2.71 -0.73; Ge -0.93 -1.74 -3.43; H -2.28 -3.22 -0.74; Ge 1.87 1.05 -3.43; H 3.35 2.41 -0.73"}}, "clean_surface": {"band_edges_on_a_Γ_centred_2x2_mesh_from_the_vacuum_eV": {"r²SCAN+rVV10": [-4.9, -3.54], "HSE06+D3(BJ)": [-5.07, -3.34]}, "the_same_at_the_k_points_of_the_adatom's_runs,_which_can_miss_the_edges": {"r²SCAN+rVV10": [-4.93, -3.54], "HSE06+D3(BJ)": [-5.11, -3.32]}}, "free_atom": {"moment_muB": {"r²SCAN+rVV10": 3.0, "rev-vdW-DF2": 3.0, "PBEsol": 3.0, "HSE06+D3(BJ)": 3.0}}, "notes_on_the_results": {"doubts": ["The search's lowest site opens no bond of the surface's caps. A separate start, with the atom inside one of the surface's bonds to H, ended with one Ge–H bond open, 0.95 eV higher in r²SCAN+rVV10. That is only a local minimum, and the search itself converged a lower one with such a bond open, 0.17 eV under its lowest site.", "The search in r²SCAN+rVV10 ended with a site or path that DFT hadn't converged and that might change a barrier.", "The search met a structure in which the atom has gone beneath the surface, or displaced or reacted with its atoms, and which is 0.17 eV lower in r²SCAN+rVV10. So any barriers are those of a metastable adatom, and the barrier to that structure, which wasn't calculated, may be lower.", "In r²SCAN+rVV10 a path between sites that is lower than the hop leads down into a rearranged structure, on the corrected potential. It wasn't counted as a hop, so the atom may well sink or react before it hops, and no rates are given.", "At the lowest site the atom lies within the top layers, with six or more of their atoms around it, so it is no ordinary adatom.", "The saddle of the hop in the easiest direction lies beneath the surface.", "The saddle of the hop in another direction lies beneath the surface.", "For the saddle of the hop in the easiest direction, the program warned in HSE06+D3(BJ) that D3's coefficients switch near this geometry, which affects the adsorption energy.", "In r²SCAN+rVV10 and HSE06+D3(BJ) the spin differs between a site and its saddle. The barrier assumes that it changes freely, and a crossing of the two states elsewhere on the path could lie higher.", "The methods give the adatom unlike spins at its lowest site, with 1.1 μB in r²SCAN+rVV10, 0.0 μB in rev-vdW-DF2 and 1.1 μB in HSE06+D3(BJ)."]}, "run_times": ["r²SCAN+rVV10 relaxation of a clean slab (80 atoms): 104 s on 16 vCPUs (AMD EPYC).", "search for sites and paths on the learned potential PET-OMat-S v1.0.0 (81 atoms): 1,543 s on 8 vCPUs (AMD EPYC).", "r²SCAN+rVV10 single points that steer the search in the DFT code, 113 runs (81 atoms): 105 to 1,615 s each on 16 vCPUs (AMD EPYC, AMD EPYC 9755, Intel Xeon, Intel Xeon 6975P-C, Intel Xeon Platinum 8488C).", "search for sites and paths on the learned potential PET-OMat-S v1.0.0, corrected to the DFT points so far, 26 runs (81 atoms): 1,564 to 8,944 s each on 16 vCPUs (AMD EPYC, Intel Xeon).", "r²SCAN+rVV10 points that settle a minimum, and its search for lower states, in the DFT code, 12 runs (81 atoms): 576 to 2,420 s each on 16 vCPUs (AMD EPYC, AMD EPYC 9755, Intel Xeon).", "r²SCAN+rVV10 points that settle a saddle, and its search for lower states, in the DFT code, 31 runs (81 atoms): 319 to 14,417 s each on 16 vCPUs (AMD EPYC, AMD EPYC 9755, Intel Xeon, Intel Xeon 6975P-C, Intel Xeon Platinum 8488C).", "search for sites between the caps, on the learned potential PET-OMat-S v1.0.0 (81 atoms): 109 s on 16 vCPUs (AMD EPYC).", "search for sites between the caps, on the learned potential PET-MAD-S v1.6.0 (81 atoms): 188 s on 16 vCPUs (Intel Xeon).", "r²SCAN+rVV10 single points that steer the search in the DFT code, 48 runs (81 atoms): 13 to 41 s each on one H100.", "r²SCAN+rVV10 points that settle a saddle, and its search for lower states, in the DFT code, 16 runs (81 atoms): 41 to 181 s each on one H100.", "r²SCAN+rVV10 points that settle a minimum, and its search for lower states, in the DFT code, 16 runs (81 atoms): 34 to 114 s each on one H100.", "r²SCAN+rVV10 single point of a clean slab, with the search for lower states, in the DFT code (80 atoms): 138 s on 16 vCPUs (AMD EPYC).", "r²SCAN+rVV10 states of a free atom in the DFT code (1 atoms): 152 s on 8 vCPUs (AMD EPYC).", "r²SCAN+rVV10 single point of a clean slab, for its band edges, in the DFT code (80 atoms): 9 s on one H200.", "rev-vdW-DF2 relaxation of a clean slab, 2 runs (80 atoms): 44 to 374 s each on 16 vCPUs (AMD EPYC 9755, Intel Xeon 6975P-C).", "rev-vdW-DF2 points that settle a minimum, and its search for lower states, in the DFT code, 4 runs (81 atoms): 39 to 87 s each on one H100.", "PBEsol relaxation of a clean slab, 2 runs (80 atoms): 28 to 129 s each on 16 vCPUs (Intel Xeon).", "PBEsol points that settle a minimum, and its search for lower states, in the DFT code, 4 runs (81 atoms): 34 to 64 s each on one H100.", "r²SCAN+rVV10 single points for the adatom's vibrations in the DFT code, 2 runs (81 atoms): 26 to 41 s each on one H100.", "rev-vdW-DF2 single point of a clean slab, with the search for lower states, in the DFT code (80 atoms): 160 s on 16 vCPUs (AMD EPYC).", "rev-vdW-DF2 states of a free atom in the DFT code (1 atoms): 67 s on 8 vCPUs (AMD EPYC).", "rev-vdW-DF2 points that settle a saddle, and its search for lower states, in the DFT code, 6 runs (81 atoms): 38 to 62 s each on one H100.", "PBEsol single point of a clean slab, with the search for lower states, in the DFT code (80 atoms): 98 s on 16 vCPUs (Intel Xeon).", "PBEsol states of a free atom in the DFT code (1 atoms): 52 s on 8 vCPUs (AMD EPYC).", "PBEsol points that settle a saddle, and its search for lower states, in the DFT code, 6 runs (81 atoms): 40 to 77 s each on one H100.", "HSE06+D3(BJ) single point of a clean slab, with the search for lower states, in the DFT code (80 atoms): 1,901 s on 32 vCPUs (AMD EPYC 9755).", "HSE06+D3(BJ) states of a free atom in the DFT code (1 atoms): 136 s on 8 vCPUs (AMD EPYC).", "HSE06+D3(BJ) single point of a clean slab, for its band edges, in the DFT code (80 atoms): 112 s on 32 vCPUs (AMD EPYC 9755).", "HSE06+D3(BJ) single points, with the search for lower states, in the DFT code (81 atoms): 171 s on one H100."]}